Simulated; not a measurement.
{"step": "SiClF2* → SiF2* + Cl*", "face": "NiSi(111)", "about": "Part of a network of reactions for the thermal atomic layer deposition of NiSi on itself. The slab was cut from the crystal at rev-vdW-DF2's lattice (a = 5.156, b = 3.364, c = 5.600 Å), and is 8.2 Å thick, with its lowest 57% of atoms held and Ni and Si outermost. In rev-vdW-DF2 it had the lowest surface energy, by only 1 to 3%, of 39 endings of 9 low-index faces that aren't polar, each in its smallest cell, at chemical potentials midway between those of the film's equilibria with its two neighbouring solids. In rev-vdW-DF2's tests of this slab with Cl, CO and an adatom, a finer k-mesh than the energies' moved an energy of adsorption by up to 0.01 eV (0.8%), a wider cell (where the site was the same) by 0.009 eV (0.7%), and more held layers by 0.03 eV (2.3%), where the percentages are of those energies' mean size.", "method": "Plane-wave PAW DFT in our DFT code. rev-vdW-DF2 made the structures and vibrations, from starts that learned potentials proposed, and r²SCAN+rVV10, optB88-vdW and RPBE are single points on those structures. optB88-vdW is close kin to rev-vdW-DF2, so their agreement shows little, and RPBE has no dispersion, so it binds large fragments too weakly. A star marks what is adsorbed. Each fragment is alone in its cell on a clean face, where a film that grows is crowded and rough. Energies are electronic, with no zero-point energy unless they say so. The slab is Ni42Si48, with its lowest 51 atoms held, in a cell of 1.16 nm² by 25 Å, with a dipole correction. Its k-mesh is 2×2 shifted for structures and 3×3 shifted for energies, which are extrapolated from a Gaussian smearing of 0.2 eV. Each energy had a search for lower electronic states. rev-vdW-DF2's also tested for a magnet, and the other methods have spin only where it found one. Wavenumbers are with the slab held still, so by the reduced mass the stretch of a bond to one of its atoms is too low, by up to about half where that atom is much the lighter. Reactants and products are each at their lowest found, and apart, from runs that aren't among those timed here. Atoms count as bonded within 1.22 times the sum of their covalent radii plus 0.1 Å, and hollows of different stacking aren't told apart.", "search": "The learned potential PET-MAD began 18 scans and 40 guesses with the bonds half made, and refined the lowest, which it also tried at 24 other places. Another learned potential climbed from 32 copies of the lowest tops. DFT tried 3 of the lowest paths, and a lower one may exist. Moves between sites and conformers are taken to be faster than the step. One calculator jumped between all these structures, which is the likely cause of any warning on its trajectory's energy.", "known_errors": ["Against 15 barriers of small molecules on Ru, Rh, Ir and NiAl, derived from measurements (three are those of functionals that match molecular beams, one of them RPBE), the mean absolute error was 0.41 eV (46% of the mean size) in rev-vdW-DF2, 0.50 (55%) in r²SCAN+rVV10, 0.35 (39%) in optB88-vdW and 0.16 (18%) in RPBE. On average rev-vdW-DF2 put the 7 from the gas 0.56 eV (77%) too low, the 5 splittings on the surface 0.29 eV (31%) too low and the 3 recombinations 0.28 eV (22%) too high. In rev-vdW-DF2, 29 differences between them of over 0.2 eV (0.87 on average) were 58% off, and 86% had the right sign. So rev-vdW-DF2 missed our pass mark (0.2 eV and 25%, with differences under 50% off and 85% right in sign). RPBE met it. Trends between faces are barely tested. No measured case had a halogen, a precursor or a large ligand, or was on Mo or a silicide.", "A random 162 steps were searched again on PET-MAD alone, about three times as hard and from another seed. In rev-vdW-DF2 its top was over 0.1 eV lower (about 14% of a typical barrier) in 24, and that much higher in 11. Only 10 of the lower ones were converged saddles that lead to the products, and those were at most 0.5 eV lower.", "As a test of the program alone, VASP made r²SCAN+rVV10 single points on the same structures for 1099 steps of smaller fragments without spin. Its barriers differed from our DFT code's by a mean 0.004 eV (0.6% of their mean size), and by at most 0.03."], "outcome": "The top is a saddle that was converged on DFT's forces, with a negative curvature along its mode. DFT relaxations from its two sides gave the structures before and after it. Those could stop at 0.05 eV/Å, so either may be a shelf and no true minimum.", "top_above_the_reactants_eV": {"rev-vdW-DF2": 0.25, "r²SCAN+rVV10": 0.27, "optB88-vdW": 0.31, "RPBE": 0.4, "range": "0.15 eV, 49% of their mean size (0.06 eV without RPBE)"}, "reaction_energy_eV": {"rev-vdW-DF2": -0.47, "r²SCAN+rVV10": -0.53, "optB88-vdW": -0.42, "RPBE": -0.42, "range": "0.11 eV, 24% of their mean size (0.11 eV without RPBE)", "signs": "agree"}, "rates": {"about": "By transition-state theory, at kT/h over the highest in free energy of the top and the two sides, with no tunnelling, diffusion or count of equivalent paths. Where two fragments meet, a constant is per site, and is to be multiplied by both coverages. The adsorbate's atoms vibrate harmonically on a rigid slab, with imaginary modes and those under 50 cm⁻¹ raised to that, which understates the entropy of what is loosely bound.", "°C": [200, 300, 400], "forward": {"rev-vdW-DF2_zero_point_change_to_the_top_eV": -0.03, "rev-vdW-DF2_prefactor_over_the_top_at_300_°C_per_s": "4.1e+12", "log10_rate_constant_per_s": {"rev-vdW-DF2": [10.2, 10.7, 11.0], "r²SCAN+rVV10": [10.0, 10.5, 10.9], "optB88-vdW": [9.5, 10.1, 10.5], "RPBE": [8.6, 9.3, 9.8], "range": [1.6, 1.4, 1.2], "range_without_RPBE": [0.7, 0.6, 0.5]}}, "backward": {"rev-vdW-DF2_zero_point_change_to_the_top_eV": -0.01, "rev-vdW-DF2_prefactor_over_the_top_at_300_°C_per_s": "5.1e+12", "log10_rate_constant_per_s": {"rev-vdW-DF2": [5.2, 6.5, 7.5], "r²SCAN+rVV10": [4.3, 5.8, 6.8], "optB88-vdW": [5.0, 6.4, 7.3], "RPBE": [4.0, 5.6, 6.6], "range": [1.2, 0.9, 0.9], "range_without_RPBE": [0.9, 0.7, 0.7]}}}, "in_rev-vdW-DF2": {"apart": {"SiClF2*": "Si to 1 Si", "Cl*": "Cl to 1 Si", "SiF2*": "Si to 2 Si"}, "along_the_path": {"before": {"eV_against_the_top_on_the_structures_mesh": -0.17, "parting_Si2–Cl4_Å": 2.31, "bonded": "Si to 1 Ni and 1 Si; Cl to 1 Si"}, "top": {"eV_against_the_top_on_the_structures_mesh": 0.0, "parting_Si2–Cl4_Å": 3.13, "bonded": "Si to 1 Ni; Cl to 1 Si"}, "after": {"eV_against_the_top_on_the_structures_mesh": -0.25, "parting_Si2–Cl4_Å": 3.95, "bonded": "Si to 1 Ni and 1 Si; Cl to 1 Si"}}, "at_the_top": {"bonds_to_the_slab_Å": {"Si2–Ni(s)": [2.12], "Cl4–Si(s)": [2.14]}, "own_bonds_Å": {"F1–Si2": 1.6, "Si2–F3": 1.6}, "bader_charge_e": -0.48, "bader_charges_e": {"F1": -0.85, "Si2": 1.95, "F3": -0.85, "Cl4": -0.73}, "work_function_eV": {"clean": 4.92, "with_it": 5.17}, "d_band_centre_of_the_bonded_atoms_when_clean_eV": -2.02, "largest_move_of_a_slab_atom_Å": 0.13, "wavenumbers_cm-1": "54i 37 61 84 88 168 191 196 298 372 843 877", "structure_Å": "F1 0.00 0.00 2.98; Si2 0.71 0.93 1.89; F3 1.91 1.59 2.71; Cl4 -0.88 3.61 2.10; Ni(s) 0.32 1.10 -0.19; Si(s) -0.32 3.38 0.05"}}, "run_times": ["a search for a fragment's poses with the learned potential PET-MAD (94 atoms): 602 s on 16 vCPUs (AMD EPYC).", "a search for a step's saddles with the learned potential PET-MAD (94 atoms): 2,248 s on 16 vCPUs (AMD EPYC).", "rev-vdW-DF2 search for a saddle and its ends in our DFT code, with the learned potential PET-MAD choosing the steps (94 atoms): 857 s on 16 vCPUs (AMD EPYC).", "rev-vdW-DF2 relaxation of a slab in our DFT code (90 atoms): 40 s on 16 vCPUs (AMD EPYC).", "rev-vdW-DF2 single point on a slab in our DFT code, with a search for lower electronic states, 3 runs (90 to 94 atoms): 27 to 388 s each on 16 vCPUs (AMD EPYC).", "r²SCAN+rVV10 single point on a slab in our DFT code, with a search for lower electronic states, 2 runs (90 to 94 atoms): 126 to 228 s each on 16 vCPUs (AMD EPYC).", "optB88-vdW single point on a slab in our DFT code, with a search for lower electronic states, 2 runs (90 to 94 atoms): 44 to 86 s each on 16 vCPUs (AMD EPYC).", "RPBE single point on a slab in our DFT code, with a search for lower electronic states, 2 runs (90 to 94 atoms): 29 to 65 s each on 16 vCPUs (AMD EPYC).", "searches for saddles and their ends with a learned potential, and not DFT (94 atoms): 26 s on one shared H100.", "rev-vdW-DF2 force constants of an adsorbate by finite differences in our DFT code (94 atoms): 581 s on 16 vCPUs (AMD EPYC)."]}